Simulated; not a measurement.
{"formula": "MnAu2Zn3", "space_group": "Cmmm", "property": "magnetic moments under pressure", "method": {"name": "r²SCAN, from cells of slightly less and more volume with the shape and atoms relaxed, at 0 K", "program": "dft", "known_error": "In our tests of r²SCAN on three strongly magnetic metals, the net moment's fall with pressure was within 12% of the measured one in two of them, but three times too small in YFe₂, and in 29 crystals whose d ln m/d ln V was 1 or more, another meta-GGA found no magnetic order in half, and typically differed by a factor of two in the rest."}, "notes": ["The values leave out spin–orbit coupling.", "The remaining notes are on the crystal's structure and ground state.", "r²SCAN can give a metal moments that are too large, or that the real one lacks, and can choose the wrong order."], "structure": {"cell": {"a": 3.928, "b": 11.969, "c": 3.877}, "sites": [["Mn", "2a", 0, 0, 0], ["Au", "4i", 0, 0.3388, 0], ["Zn", "2c", 0.5, 0, 0.5], ["Zn", "4j", 0, 0.1651, 0.5]], "relaxed_in": "r²SCAN", "starting_structure": "a calculated one from the Alexandria database"}, "values": {"log_moment_slope_with_log_volume": 0.44, "hydrostatic_bulk_modulus_GPa": 120}, "ground_state": {"method": "r²SCAN", "program": "dft", "energy_above_hull_meV_per_atom": 25, "magnetic_order": "antiferromagnetic"}, "notes_on_the_results": {"notes": ["With 2% less and more volume (steps of 0.02 in ln V), and the shape and atoms relaxed, in the same magnetic order, the pressure changes by +2.53 and −2.27 GPa, which is a bulk modulus of 120 GPa. Each 1% of volume changes a by 0.30%, b by 0.35% and c by 0.35%.", "The integral of the spin density's size, which is 0.77 μB per atom, changes by −0.90% when squeezed and by +0.85% when stretched, so d ln m/d ln V is 0.44."]}, "run_times": {"this_property": ["r²SCAN relaxation in a fixed cell, 8 runs (12 atoms, 540 k-points, spin-polarised): from 11 s (1 step) to 32 s (4 steps) on 16 vCPUs, summing to 2.5 min."]}}